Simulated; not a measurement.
{"formula": "CoNiSb", "space_group": "P4/nmm", "property": "magnetocrystalline anisotropy and orbital moments", "method": {"name": "r²SCAN with spin–orbit coupling, in the projected form, by second variation, summed by tetrahedra", "program": "dft", "known_error": "On 20 ferromagnetic metals in our tests, given their measured structures and orders, it had the measured easy direction for 16 and the anisotropy constant within a factor of two for 10, but another order can reverse its sign. r²SCAN has no unique form for spins that can tilt. On 60 random magnets with small cells, in the DFT code but with smearing, older PAW data and coarser k-meshes, the spin–orbit part in its multicollinear form, which we trust less, differed from the projected form's by a median of 21%, and had the other sign for 6. In the projected form, second variation came within 10% of self-consistent runs for 56 of the 58 of those that had both."}, "notes": ["These values belong to the calculated collinear order, which may well not be the real one, and another order would have others.", "The anisotropy is for 0 K, and includes the dipolar energy. We haven't tested the orbital moments against measurements.", "The remaining notes are on the crystal's structure and ground state.", "r²SCAN puts the magnetic metals Cr, Fe and Co too low in energy beside many of their compounds, so one that has been made can seem unstable, most of all where that element is among its competing phases.", "A non-collinear magnetic order, of which none was calculated, may be lower.", "r²SCAN can give a metal moments that are too large, or that the real one lacks, and can choose the wrong order."], "caution": "The crystal's structure or ground state is in some doubt; see the notes after the results.", "values": {"anisotropy_constant_MJ_per_m3": 1.54, "anisotropy_energy_meV_per_magnetic_atom": 0.44, "easy_axis": "[110]", "hard_axis": "[1 −1 0]", "direction_is_clear_of_the_k_point_error": true, "orbital_moments_μB": {"spins along [110]": {"Co": 0.093}, "spins along c": {"Co": 0.097}}}, "structure": {"origin_choice": 2, "cell": {"a": 3.968, "c": 5.825}, "sites": [["Ni", "2a", 0.75, 0.25, 0], ["Co", "2c", 0.25, 0.25, 0.2574], ["Sb", "2c", 0.25, 0.25, 0.7099]], "relaxed_in": "r²SCAN", "starting_structure": "a guess, made by putting other elements into a known structure and scaling its cell"}, "ground_state": {"method": "r²SCAN", "program": "dft", "energy_above_hull_meV_per_atom": 220, "magnetic_order": "antiferromagnetic"}, "notes_on_the_results": {"notes": ["In the calculated order, spins are opposed in 3/4 of the Co–Co pairs at 3.98 Å and in half at 4.11 Å. The real crystal's pattern can be another.", "Spin–orbit coupling is added to the collinear state by second variation. In r²SCAN the spin moments within atomic spheres are Co ±1.82 μB.", "The easiest direction is [110]. Spins along c cost 0.44 meV per magnetic atom more, and along [1 −1 0], the hardest, 0.77. The barrier between the first two is K = 1.54 MJ/m³, to within about 0.09 from the k-points and how they are summed. The order has less symmetry than the crystal, and these directions are for one of its domains.", "In meV per magnetic atom, the energy along c less that along [110] is made of +0.395 from spin–orbit coupling in second variation with smearing, +0.051 from removing the smearing and −0.005 from the dipolar fields between the atoms (without a sample's shape). Half the change in each element's spin–orbit energy is Ni +0.058, Co +0.079, Sb +0.238. That splits what two elements cause together equally between them, and would add up to the first part if second order were exact.", "Orbital moments are means over a site's atoms, projected on orthogonalised (Löwdin) atomic orbitals, in second variation, and positive where parallel to the atom's spin.", "The dipolar part is summed over the spin density of the run without spin–orbit coupling. It leaves out each atom's field on itself, taking an atom to be all the points that lie nearest to it. With touching spheres as the atoms, it would be +0.00 meV per magnetic atom, in place of −0.01.", "In its projected form, r²SCAN sees the spin density only along the direction that is being tested, so a tilt of the spins away from that direction has no exchange field.", "The finest k-mesh has 6,615 points. The directions' energies are summed on it by tetrahedra, which have no smearing but converge more slowly with the k-mesh. The density, the spin and orbital moments and the elements' shares have a Gaussian smearing of 0.1 eV. The PAW data and the cutoff, of 561 eV, are the defaults of the DFT code.", "The remaining notes are on the crystal's structure and ground state.", "The crystal's relaxation moved far from the starting structure.", "Another structure of this formula, one built by analogy with a form of MnCoSb, in space group Fm-3m, lies 30 meV per atom below the crystal.", "In its magnetic order, a distortion strains the crystal by up to 1.3%, which is averaged out in the structure that is given."]}, "run_times": {"this_property": ["r²SCAN single point (12 atoms, 245 k-points, spin-polarised): 64 s on 8 vCPUs (Intel Xeon).", "NumPy and SciPy, dipolar sum over the spin density: 8 s on 8 vCPUs (Intel Xeon).", "r²SCAN single point with force-theorem magnetic anisotropy, continued from the converged state, 2 runs (12 atoms, 245 k-points, spin-polarised): 9.0 min (1,960-point k-mesh for the non-self-consistent bands) and 13 min (6,615-point k-mesh for the non-self-consistent bands) on 8 vCPUs (Intel Xeon).", "Together these used 3.1 vCPU-hours."]}}